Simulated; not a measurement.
{"formula": "Zn2MnPN4", "space_group": "I-42m", "property": "effective masses", "method": {"name": "r²SCAN without spin–orbit coupling or phonons, as the bare bands' conductivity masses, averaged over each edge's carriers at 300 K", "program": "The DFT code and BoltzTraP2 26.3.1", "known_error": "We have no test on magnets, whose masses depend strongly on the functional."}, "notes": ["A carrier's mass is the harmonic mean over directions.", "The distance to the next band is the least at one k-point, among the states within 0.1 eV of the edge.", "The masses are averaged over magnetic domains.", "The moments are held in their order, which a real crystal may have lost at 300 K. Another order, even of nearly the same energy, can halve or double a heavy mass.", "The remaining notes are on the crystal's structure and ground state.", "r²SCAN can choose the wrong magnetic order, or give one to a crystal that really has none."], "caution": "Some of these results are doubtful; see the notes after them.", "structure": {"cell": {"a": 4.476, "c": 8.535}, "sites": [["Zn", "4d", 0, 0.5, 0.25], ["Mn", "2a", 0, 0, 0], ["P", "2b", 0, 0, 0.5], ["N", "8i", 0.2177, 0.2177, 0.3933]], "relaxed_in": "r²SCAN", "starting_structure": "a calculated one from the Alexandria database"}, "values": {"electron_mass_mₑ": 0.45, "electron_masses_by_direction_mₑ": {"in the ab plane": 0.33, "along c": 1.8}, "electron_density_of_states_mass_mₑ": 0.84, "effective_density_of_conduction_states_at_300_K_per_cm3": 1.9e+19, "distance_to_the_next_conduction_band_of_its_spin_eV": 1.83, "hole_mass_mₑ": 0.6, "hole_masses_by_direction_mₑ": {"in the ab plane": 0.49, "along c": 1.1}, "hole_density_of_states_mass_mₑ": 0.86, "effective_density_of_valence_states_at_300_K_per_cm3": 2e+19, "distance_to_the_next_valence_band_of_its_spin_eV": 0.11}, "ground_state": {"method": "r²SCAN", "program": "dft", "energy_above_hull_meV_per_atom": 52, "magnetic_order": "antiferromagnetic"}, "notes_on_the_results": {"notes": ["The gap of these bands, 0.18 eV, is well under HSE06's, 1.05, but HSE06 can overstate the gaps of such compounds, so either may be the nearer.", "The real crystal may be a metal, without these band edges.", "The magnetic cell is twice as large as the crystal's primitive cell. That folds the bands, so the next band can be the same one, brought from another wavevector.", "The remaining notes are on the crystal's structure and ground state.", "Calculated moments can open a gap as narrow as this crystal's in one that is really a metal, as r²SCAN's do in TaSe₂, though a real gap may also be wider."]}, "run_times": {"this_property": ["r²SCAN single point with band energies, 7 runs (16 atoms, 216 k-points, spin-polarised): from 16 s (bands at 1 k-point) to 67 s (bands at 320 k-points) on 16 vCPUs (AMD EPYC), summing to 4.8 min.", "BoltzTraP2, band interpolation and Boltzmann transport (16 atoms, 8 bands, 778 irreducible k-points): 33 s on 4 vCPUs (AMD EPYC).", "Together these used 78 vCPU-minutes."]}}